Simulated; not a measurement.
{"formula": "Cu4CdZnSn2S8", "space_group": "P-42m", "property": "barrier to an ion's migration", "of": {"ion": "Cu", "charge": 1, "mechanism": "vacancy", "path": "the easiest that leads in all three directions"}, "method": {"name": "r²SCAN in a supercell, on paths from nudged elastic bands in the learned potential PET-MAD", "program": "The DFT code, with UPET 0.3.1 and ASE 3.30 for the paths", "known_error": ""}, "notes": ["The barrier is the least energy, above the lowest form of one isolated vacancy, at which the hops that were found join into one network in three directions. The energy to make the vacancy, its binding to other defects, and zero-point motion are left out.", "The supercell has 64 atoms and repeats every 11.0 Å, with the crystal's lattice held. The vacancy is made by removing Cu⁺, against a uniform background charge, so no polaron goes with it.", "The potential's own figures, the neighbours at the saddle and the size corrections come from structures that the learned potential PET-MAD relaxed and DFT didn't. The potential was trained on r²SCAN, and has no notion of charge.", "Each energy has its own size correction, for the strain between the defect and its periodic copies, which the potential finds in a cell of 320 atoms.", "The search follows a limited number of forms and hops, and can miss a lower path.", "Fixed settings of the search for hops, unless a run says otherwise: BFGS relaxes the defect's forms to 0.015 eV/Å or for 150 steps, whichever comes first. Each hop is first relaxed halfway along, in up to 5 of the roomiest ways past the atoms in between. Only hops that may bear on a barrier, and a few more, get a band, by one of those ways. Another way gets one only if its middle lies below that band's top, so a lower way can be missed. A band starts with 5 to 9 images between its ends, and has springs of 1 eV/Å² and the improved tangent. FIRE moves it to 0.3 eV/Å or for 25 steps, and then, with its top image climbing and looser limits for the others, to 0.04 eV/Å or for 80 steps. A band that passes a resting place is split there. A top image that hasn't settled is then moved on its own, by BFGS. A hop is given up if its ends relax to other places, if over 0.12 eV/Å is left on its top image, or if an atom jumps over 2.2 Å between images. In a larger cell BFGS relaxes each form and saddle to 0.01 eV/Å or for 110 steps, with a saddle kept from moving along its unstable mode, or along its band if none is found. It counts as lost there if its fastest atom's distance to one of its 4 nearest neighbours changes by over 0.3 Å. Any band still running 120 minutes into the search is stopped, and so is any relaxation at 180 minutes.", "Fixed settings of the denser bands in PET-MAD: up to 12 hops that still have no saddle, and may decide the easiest path or the barrier that was asked for, get such bands from two starts, and keep the lower. Those have 7 to 35 images between their ends, whatever number the run has set, and springs of 5 eV/Å². FIRE moves them whole for up to 250 steps, and only then do their top images climb, by BFGS. They are given up 220 minutes into the search, and in this potential the search's other two limits on time are 180 minutes longer than usual.", "Fixed settings of DFT's correction of a hop: it takes up to 10 quasi-Newton steps, which start from the potential's force constants and move no atom over 0.2 Å. They end once the next is predicted to change the energy by under 0.02 eV, or 0.06 after the last that is allowed, and that change is added. A saddle whose first forces reach 0.15 eV/Å (rms) is also tested by a step off it, if any step is left.", "The values leave out spin–orbit coupling.", "The remaining notes are on the crystal's structure and ground state.", "r²SCAN puts Cu's and Ag's filled d levels too high, so such a compound's gap is typically 0.6 to 1.1 eV too narrow, and can close."], "structure": {"cell": {"a": 5.488, "c": 10.894}, "sites": [["Cu", "4m", 0, 0.5, 0.256], ["Cd", "1a", 0, 0, 0], ["Zn", "1b", 0.5, 0.5, 0.5], ["Sn", "1c", 0, 0, 0.5], ["Sn", "1d", 0.5, 0.5, 0], ["S", "4n", 0.2569, 0.2569, 0.142], ["S", "4n", 0.2558, 0.2558, 0.6303]], "relaxed_in": "r²SCAN", "starting_structure": "a calculated one from the Materials Project"}, "values": {"barrier_in_all_three_directions_eV": 1.36, "hops_calculated_in_DFT": [{"between": "two Cu sites", "length_Å": 3.88, "direction": "along ⟨110⟩", "saddle_above_the_lowest_form_eV": 1.12}, {"between": "two Cu sites", "length_Å": 5.32, "direction": "along c", "saddle_above_the_lowest_form_eV": 1.32}, {"between": "two Cu sites", "length_Å": 5.58, "direction": "along c", "saddle_above_the_lowest_form_eV": 1.36}], "neighbours_of_the_moving_ion": {"at_the_limiting_saddle": "2 S at 2.27 Å, 2 more S at 2.70 Å and 2 Cd at 2.84 Å", "nearest_other_atom_there": "Sn at 2.93 Å", "nearest_S_there_had_they_not_moved": "2.23 Å", "nearest_S_when_it_is_on_its_lattice_site": "4 at 2.30 Å"}, "size_correction_in_the_barrier_eV": -0.04, "by_the_learned_potential_alone": {"barrier_in_all_three_directions_eV": 1.36, "energies_along_the_limiting_hop_without_size_correction_eV": [0.0, 0.22, 0.66, 1.14, 1.4, 1.38, 1.4, 1.1, 0.64, 0.21, 0.0], "limiting_hop_bows_by_Å": 0.0}}, "ground_state": {"method": "r²SCAN", "program": "dft", "energy_above_hull_meV_per_atom": 10, "magnetic_order": "none"}, "notes_on_the_results": {"notes": ["For the lowest vacancy, the limiting saddle and the other saddles, DFT's energy is that of a structure which the potential relaxed and DFT didn't, since DFT's forces on it were already small.", "On the potential's vacancy and saddle, r²SCAN found forces of 0.03 eV/Å (rms), for which the change from relaxing, under 0.02 eV, was only estimated.", "Of 6 candidate hops, the potential has a finished band for each. With no correction for the cell's size, it has the limiting hop's top at 1.40 eV. The lowest hops that this calculation left to the potential are one of 3.88 Å along ⟨110⟩, with its top at 1.13 eV; one of 5.49 Å along a, at 1.37 eV; another of 5.49 Å along a, at 1.52 eV.", "The easiest path, which crosses the crystal along ⟨110⟩, or along a like direction in a separate row, takes 1.09 eV, by a calculation that rests partly on structures which only the potential relaxed.", "In the supercell the potential has 1.13 eV for the saddle that limits its own easiest path, and on the same structures, with no atom moved, a second potential, PET-OMat, has 1.15 eV."]}, "run_times": {"this_property": ["The learned potential PET-MAD, relaxations and nudged elastic bands for a vacancy's hops, then single points of the smaller cell in PET-OMat (63 atoms, at least 6 paths, minima and saddles relaxed again with 319 atoms): 4.2 min on 16 vCPUs (AMD EPYC).", "The learned potential PET-MAD, finite-difference Hessian to precondition DFT's steps, 4 runs (63 atoms): 48 to 68 s each on 4 vCPUs (AMD EPYC), summing to 3.9 min.", "r²SCAN single point, 4 runs (63 atoms, 9 k-points, charged cell): 17 to 39 s each on 16 vCPUs, summing to 1.9 min.", "Together these used 1.9 vCPU-hours."]}}